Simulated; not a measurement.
{"formula": "Sc2Mg2AgAu2Zn", "space_group": "P-4m2", "property": "surface energy and work function", "of": {"face": "(1 0 1)", "terminations": ["half a plane of AgZn, with 2 Sc at 0.96 Å beneath it as cut", "half a plane of AgZn, with 2 Mg at 0.96 Å beneath it as cut"]}, "method": {"name": "r²SCAN on a slab", "program": "dft", "known_error": "In our r²SCAN tests, work functions were 0.2 eV too low on average and up to 0.7 (37 faces of 16 crystals), and five elements' mean surface energies within 21% of measurement; compounds' are untested."}, "notes": ["The surface stress is rough: in our test on one face of a metal, it went from 0.8 to 1.9 N/m with the mesh and the thickness.", "The cut leaves half of one plane on each side, and a face that ends in a whole plane can have very different values.", "The slab's two sides differ, so its energy and stress are their means, and any pair of numbers is in the order of the terminations.", "The slab is bare and stoichiometric. A learned potential (PET-OMat) chose its cut and starting positions, from which r²SCAN relaxed it, with its middle held. A reconstruction may have been missed, and no other thickness was tried.", "The values leave out spin–orbit coupling."], "structure": {"cell": {"a": 4.691, "c": 6.621}, "sites": [["Sc", "2g", 0, 0.5, 0.2543], ["Mg", "2g", 0, 0.5, 0.7493], ["Ag", "1a", 0, 0, 0], ["Au", "1b", 0.5, 0.5, 0], ["Au", "1d", 0, 0, 0.5], ["Zn", "1c", 0.5, 0.5, 0.5]], "relaxed_in": "r²SCAN", "starting_structure": "a calculated one from the Open Quantum Materials Database", "slab": {"atoms": 48, "thickness_A": 11.5, "surface_cell": {"a": 8.11, "b": 9.38, "gamma": 90.0}}}, "values": {"mean_surface_energy_J_per_m2": 1.27, "work_function_eV": [3.42, 3.5], "mean_tensile_surface_stress_averaged_over_directions_N_per_m": 1.3, "outer_atoms_move_out_from_slab_middle_A": [{"Zn": -0.44, "Ag": -0.31}, {"Zn": -0.24, "Ag": -0.18}]}, "ground_state": {"method": "r²SCAN", "program": "dft", "energy_above_hull_meV_per_atom": 3, "magnetic_order": "none"}, "notes_on_the_results": {"notes": ["The cut breaks 15.8 Sc–Mg (3.28 to 3.34 Å), 7.9 Ag–Au (3.31 to 3.32 Å), 7.9 Au–Zn (3.31 to 3.32 Å), 5.3 Mg–Ag (2.87 Å), 5.3 Mg–Au (2.87 Å), 5.3 Mg–Zn (2.87 Å), 5.3 Sc–Ag (2.89 Å), 5.3 Sc–Au (2.85 to 2.89 Å) and 5.3 Sc–Zn (2.85 Å) bonds per nm², for the two new faces together.", "Another cut of this face gives 1.26 J/m², as the mean of its two sides."]}, "run_times": {"this_property": ["The learned potential PET-OMat, first guess at the structure, which DFT may not use (8 atoms): 11 s on 4 vCPUs (AMD EPYC).", "The learned potential PET-OMat, screening and relaxations of candidate slabs, 4 runs (at most 112 atoms): from 34 s (1 face) to 2.9 min (13 faces) on 16 vCPUs (AMD EPYC), summing to 4.8 min.", "r²SCAN relaxation in a fixed cell, 6 runs (cell with vacuum): from 27 s (16 atoms, 64 k-points, 3 steps) to 3.3 min (48 atoms, 20 k-points, 5 steps) on 16 vCPUs (Intel Xeon), summing to 8.1 min.", "r²SCAN single point, 8 runs: from 30 s (16 atoms, 810 k-points) to 3.4 min (48 atoms, 42 k-points, cell with vacuum) on 16 vCPUs (Intel Xeon), summing to 10 min.", "r²SCAN single point, 3 runs (8 atoms): from 41 s (1,440 k-points) to 92 s (1,428 k-points) on 4 vCPUs (Intel Xeon), summing to 3.5 min.", "Together these used 6.4 vCPU-hours.", "These runs were for 6 cuts of its faces together."]}}